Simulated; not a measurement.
{"formula": "AlSiSe3", "space_group": "P-31m", "property": "band gap under pressure", "method": {"name": "r²SCAN+rVV10, from cells of slightly less and more volume with the shape and atoms relaxed, at 0 K", "program": "dft", "known_error": "In our tests of r²SCAN on nine mostly stiff crystals without moments, the gap's dE/d ln V was on average 1.0 eV from the measured one and its dE/dP 7 meV per GPa, though a soft crystal's error per GPa can be many times that."}, "notes": ["Its molecules, chains or layers are only weakly bound to one another, so the modulus, and any slope per GPa, is rough.", "The remaining notes are on the crystal's structure and ground state.", "The gap in r²SCAN+rVV10 is typically 20 to 30% too narrow, by our tests."], "caution": "Some of these results are doubtful; see the notes after them.", "values": {"gap_slope_with_pressure_meV_per_GPa": -30.7, "gap_slope_with_log_volume_eV": 0.82, "least_direct_gap_slope_with_log_volume_eV": null, "hydrostatic_bulk_modulus_GPa": 26.8}, "structure": {"cell": {"a": 6.278, "c": 6.681}, "sites": [["Al", "2c", "1/3", "2/3", 0], ["Si", "2e", 0, 0, 0.1672], ["Se", "6k", 0.3541, 0, 0.2447]], "relaxed_in": "r²SCAN+rVV10", "starting_structure": "a calculated one, made by putting other elements into a structure from the Materials Project or the Crystallography Open Database and relaxing it with the learned potential PET-OMat"}, "ground_state": {"method": "r²SCAN+rVV10", "program": "dft", "energy_above_hull_meV_per_atom": 1, "band_gap_eV": 2.11, "magnetic_order": "none"}, "notes_on_the_results": {"notes": ["With 2% less and more volume (steps of 0.02 in ln V), and the shape and atoms relaxed, the pressure changes by +0.60 and −0.47 GPa, which is a bulk modulus of 26.8 GPa. Each 1% of volume changes a by 0.11% and c by 0.78%.", "The r²SCAN+rVV10 gap changes by −18 meV when squeezed and by +15 meV when stretched, so dE/d ln V is 0.82 eV and dE/dP is −30.7 meV per GPa.", "The least direct gap changes by −13 meV when squeezed and by −10 meV when stretched. Those make no single slope. The squeezed side alone gives a dE/d ln V of 0.66 eV and the stretched side −0.52, and neither counts as a result.", "A slope of under 1 eV in the volume is within the method's error, so even its sign is unsure."]}, "run_times": {"this_property": ["r²SCAN+rVV10 relaxation in a fixed cell, 5 runs (10 atoms, 192 k-points): from 7 s (1 step) to 14 s (5 steps) on 16 vCPUs (AMD EPYC), summing to 49 s.", "r²SCAN+rVV10 single point with band energies, 3 runs (10 atoms, 4×4×4 k-mesh, bands at 20 k-points): 11 to 13 s each on 4 vCPUs (AMD EPYC), summing to 36 s.", "Together these used 15 vCPU-minutes."]}}